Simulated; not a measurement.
{"formula": "Ta2W2O11", "space_group": "C2", "property": "lattice thermal conductivity", "of": {"temperature_K": 300}, "method": {"name": "harmonic phonons by finite displacements in r²SCAN", "program": "Our DFT code for the forces and phonopy 4.13 for the interpolation, with our own scripts for the force constants and sums", "known_error": "In our tests of r²SCAN, 11 of 136 crystals with a measured structure had an imaginary mode, and in 7 crystals whose lowest mode was at 20i to 73i cm⁻¹, VASP's lay within 9 cm⁻¹ of it."}, "notes": ["Wavevectors q are in the reciprocal axes of the conventional cell.", "The values leave out spin–orbit coupling.", "The remaining notes are on the crystal's structure and ground state.", "The gap in r²SCAN is typically 20 to 30% too narrow, by our tests.", "With spin–orbit coupling a gap in r²SCAN is usually too narrow, so it needn't be nearer the real one than the gap without."], "caution": "Some of these results are doubtful; see the notes after them.", "values": {"conductivity_W_per_m_K": null}, "structure": {"cell": {"a": 12.588, "b": 7.232, "c": 13.861, "beta": 114.86}, "sites": [["Ta", "4c", 0.2332, 0, 0.2717], ["Ta", "4c", 0.2492, 0.3315, 0.9613], ["W", "2a", 0, 0.1079, 0], ["W", "2b", 0, 0.5818, 0.5], ["W", "4c", 0.2296, 0.2729, 0.4878], ["O", "4c", 0.0904, 0.3635, 0.4727], ["O", "4c", 0.095, 0.2693, 0.9717], ["O", "4c", 0.0976, 0.7361, 0.4765], ["O", "4c", 0.0937, 0.9031, 0.98], ["O", "4c", 0.1058, 0.0885, 0.1491], ["O", "4c", 0.1054, 0.5605, 0.646], ["O", "4c", 0.1995, 0.8343, 0.3528], ["O", "4c", 0.2021, 0.2155, 0.3522], ["O", "4c", 0.2136, 0.5807, 0.9925], ["O", "4c", 0.2201, 0.3408, 0.8185], ["O", "4c", 0.222, 0.0346, 0.5246]], "relaxed_in": "r²SCAN", "starting_structure": "a calculated one from the Alexandria database"}, "ground_state": {"method": "r²SCAN", "program": "our DFT code", "energy_above_hull_meV_per_atom": 111, "magnetic_order": "none"}, "notes_on_the_results": {"notes": ["No conductivity was calculated, since the Boltzmann equation needs every phonon to be real.", "There are imaginary modes at 2 of the 6 wavevectors that were calculated. The lowest calculated mode is 31i cm⁻¹ at q = (0, 0, 1/2). It has 44% of its kinetic energy on O, 40% on Ta and 16% on W. O moves furthest. So the crystal would distort at 0 K, unless zero-point motion prevents it. Heat can make such a structure stable, which harmonic phonons can't show.", "The remaining notes are on the crystal's structure and ground state.", "Another structure of this formula, one from OQMD in space group R-3m, lies 77 meV per atom below the crystal."]}, "run_times": {"this_property": ["Our DFT code, r²SCAN single point, 409 runs: from 10 s (30 atoms, 32 k-points) to 2.1 min (60 atoms, 16 k-points) on 16 vCPUs, summing to 4.2 h.", "Our DFT code, r²SCAN DFPT permittivity and Born charges with their ground state (30 atoms, 30 k-points, further k-points of its own for the field's response): 78 s on 16 vCPUs (Intel Xeon).", "phonopy, phonon spectrum and thermal properties from given force constants (30 atoms): 12 s on 4 vCPUs (AMD EPYC).", "phonopy, phonon density of states from given force constants (30 atoms): 5 s on 4 vCPUs (AMD EPYC).", "Together these used 68 vCPU-hours."]}}